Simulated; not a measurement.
{"formula": "Nb3V3Sn2", "space_group": "R32", "property": "magnetic moments under pressure", "method": {"name": "r²SCAN, from cells of slightly less and more volume with the shape and atoms relaxed, at 0 K", "program": "dft", "known_error": "In our tests of r²SCAN on three strongly magnetic metals, the net moment's fall with pressure was within 12% of the measured one in two of them, but three times too small in YFe₂, and in 29 crystals whose d ln m/d ln V was 1 or more, another meta-GGA found no magnetic order in half, and typically differed by a factor of two in the rest."}, "notes": ["r²SCAN can give V, Cr or Mn moments that are too large, or that the real metal lacks, and may then make it far too soft. In one test, on ten metals in which a third or more of the atoms were of those elements and had at least 1 μB, three bulk moduli were 24 to 43% below the measured ones, and the rest within 18%.", "The values leave out spin–orbit coupling.", "The remaining notes are on the crystal's structure and ground state.", "r²SCAN can give a metal moments that are too large, or that the real one lacks, and can choose the wrong order."], "structure": {"cell": {"a": 7.328, "c": 8.853}, "sites": [["Nb", "9d", 0.2456, 0, 0], ["V", "9e", 0.7358, 0, 0.5], ["Sn", "6c", 0, 0, 0.261]], "relaxed_in": "r²SCAN", "starting_structure": "a calculated one from the Open Quantum Materials Database"}, "values": {"log_moment_slope_with_log_volume": 5.82, "hydrostatic_bulk_modulus_GPa": 145}, "ground_state": {"method": "r²SCAN", "program": "dft", "energy_above_hull_meV_per_atom": 42, "magnetic_order": "ferromagnetic"}, "notes_on_the_results": {"notes": ["With 2% less and more volume (steps of 0.02 in ln V), and the shape and atoms relaxed, in the same magnetic order, the pressure changes by +2.96 and −2.83 GPa, which is a bulk modulus of 145 GPa. Each 1% of volume changes a by 0.29% and c by 0.41%.", "The integral of the spin density's size, which is 0.57 μB per atom, changes by −13.15% when squeezed and by +10.13% when stretched, so d ln m/d ln V is 5.82. The net moment changes by −0.143 and +0.121 μB per formula unit."]}, "run_times": {"this_property": ["r²SCAN relaxation in a fixed cell, 7 runs (8 atoms, 686 k-points, spin-polarised): from 21 s (1 step) to 64 s (4 steps) on 16 vCPUs (AMD EPYC), summing to 4.3 min."]}}